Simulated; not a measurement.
{"subject": "Segregation of Cu as an interstitial to the (10-12) twin boundary of TaN (WC type)", "series": ["Guests as interstitials at the (10-12) twin boundary of TaN (WC type), in which the guest changes", "Cu as an interstitial at the grain boundaries of TaN (WC type), in which the boundary changes"], "method": "Plane-wave PAW r²SCAN, at a cutoff of 510 eV, with no spin–orbit coupling, zero-point energy or entropy. The periodic cell has 176 sites and one guest for every 0.69 nm² of the boundary, 8.3 Å from its images. Its size is fixed, and its second boundary, whose atoms are held, is 14.3 Å away. The learned potential PET-MAD proposed forms at the boundary from 66 starts. r²SCAN relaxed 5 of those forms, mostly the likeliest to be lowest. The perfect crystal, in a cell of 128 sites, was searched likewise. Throughout, the perfect crystal included, the guest is an added atom. It may prefer another sort of site, which isn't compared here. A guest beside a vacancy wasn't tried, and a large one may lie lower there. Relaxations ran to 0.015 eV/Å, looser than the program's default, on 5 k-points with a Gaussian smearing of 0.25 eV. Each energy is a single point on 29 k-points, at a smearing of 0.15 eV, with a search for lower electronic states, extrapolated to no smearing. In those the program solves a few k-points and interpolates to the rest, which isn't its default, and the search's trials take a coarser mesh. The other cells' meshes are about as dense. The other methods are such single points on r²SCAN's lowest structures, scaled to their own volume of TaN: PBEsol (480 eV, lengths × 0.9954) and RPBE (480 eV, lengths × 1.0098). Neighbours are an element's atoms up to 1.25 times as far as its nearest. A segregation energy is a form's energy less that of the guest's lowest form in the perfect crystal, so a negative one means that the boundary binds it. The perfect crystal's lowest form was also relaxed in r²SCAN in a cell of 432 sites. That changes its lowest energy by -0.13 eV in r²SCAN, and the segregation energies count from there. PBEsol and RPBE take r²SCAN's change. Whether the guest would dissolve or precipitate isn't tested.", "known_errors": "In our tests on 6 cases in conducting compounds, twice the area moved the lowest segregation energy by 0.03 eV on average (3% of the mean size, and at most 0.05 eV), and the change in the work of separation by 0.02 eV on average (2% of the mean size, and at most 0.03 eV). Harder searches on other potentials found a form over 0.05 eV lower, in the bulk or at the boundary, in 1 of 20 random cases, and on the faces in 1 of 20. The wider cells were of NiAl, RuAl and TiN, the searches were in those, ZrN and TaN, and neither had a silicide or an antisite. An added guest in a conducting compound has many forms. ", "lab_check": "Too few measurements could be compared to pass or fail our segregation energies in conducting compounds. Against the only one, a loosely measured free energy in NiAl, r²SCAN bound the guest too strongly, by 438% of the measured size.", "clean_boundary": {"method": "r²SCAN", "crystal": "WC type", "disorientation_deg": 82.25, "energy_J_m2": 1.331, "excess_volume_A": 0.49, "work_of_separation_J_m2": 5.27, "roomiest_hole_radius_A": 2.19, "roomiest_hole_radius_in_the_bulk_A": 1.84, "repeat_in_coincidence_cells": 1, "found_by": "A search of 13,492 trials on interatomic potentials, ranked by the learned PET-MAD, varied the grains' slide, the boundary's number of atoms and its repeat, at the crystal's composition. r²SCAN relaxed the lowest candidates, and this is the lowest of those that ended soundly, or the simplest that ties with it."}, "in_the_perfect_crystal": [{"form": "interstitial", "r²SCAN": {"nearest_site_of_the_clean_cell_A": 1.69, "guest_to_neighbours_A": {"N": [1.86, 1.86, 1.86], "Ta": [2.36, 2.36, 2.36, 2.36, 2.36, 2.36]}, "guest_Voronoi_volume_A3": 8.2, "largest_move_of_the_host_A": 0.16, "guest_Bader_charge_e": -0.23, "guest_Hirshfeld_moment_muB": 0.0}, "PBEsol": {"guest_Hirshfeld_moment_muB": 0.0}, "RPBE": {"guest_Hirshfeld_moment_muB": 0.0}}], "at_the_boundary": [{"form": "interstitial, on the plane", "such_places_per_nm2": 5.82, "r²SCAN": {"nearest_site_of_the_clean_cell_A": 1.89, "guest_to_neighbours_A": {"N": [1.94], "Ta": [2.35, 2.43, 2.45, 2.45, 2.46, 2.47]}, "guest_Voronoi_volume_A3": 12.7, "largest_move_of_the_host_A": 0.39, "guest_Bader_charge_e": -0.98, "guest_Hirshfeld_moment_muB": 0.0, "segregation_energy_eV": -5.22}, "PBEsol": {"guest_Hirshfeld_moment_muB": 0.0}, "RPBE": {"guest_Hirshfeld_moment_muB": 0.0}}, {"form": "interstitial, 1.1 Å from the plane", "such_places_per_nm2": 5.82, "r²SCAN": {"nearest_site_of_the_clean_cell_A": 1.64, "guest_to_neighbours_A": {"N": [1.86, 1.93, 1.93], "Ta": [2.38, 2.53, 2.53, 2.53, 2.7]}, "guest_Voronoi_volume_A3": 9.4, "largest_move_of_the_host_A": 0.79, "guest_Bader_charge_e": 0.48, "guest_Hirshfeld_moment_muB": 0.0, "segregation_energy_eV": -4.0}}, {"form": "interstitial, 1.5 Å from the plane", "such_places_per_nm2": 5.82, "r²SCAN": {"nearest_site_of_the_clean_cell_A": 1.52, "guest_to_neighbours_A": {"N": [1.82, 1.83, 2.11, 2.11], "Ta": [2.39, 2.55, 2.55, 2.65, 2.65, 2.99]}, "guest_Voronoi_volume_A3": 9.4, "largest_move_of_the_host_A": 0.43, "guest_Bader_charge_e": 0.5, "guest_Hirshfeld_moment_muB": 0.0, "segregation_energy_eV": -3.49}}], "lowest_form": {"segregation_energy_eV": {"r²SCAN": -5.22, "PBEsol": -5.06, "RPBE": -4.89}, "agreement": "The methods agree on the sign. In r²SCAN, PBEsol and RPBE the boundary binds the guest. They span 0.33 eV, or 6% of the largest."}, "cohesion": {"method": "The cell is parted at the weakest cut that was found for the clean boundary (others may be as weak) by 13 Å of vacuum, with a dipole correction, and relaxed. The change in the work of separation is the guest's energy on the faces less that in its lowest form at the boundary (Rice and Wang's measure), so a positive one strengthens it and a negative one embrittles it. This is ideal brittle parting, with no plasticity, and it matters only as far as the guest gathers there. r²SCAN relaxed 3 of the potential's forms on the faces.", "lab_check": "Too few measurements could be compared to pass or fail our changes to cohesion in conducting compounds. r²SCAN had the right sign for 0 of 2 guests that mechanical tests find to strengthen NiAl's boundaries, or for 2 of 2 with the guest left where the cut finds it. No other compound was checked.", "doubts": ["Some of these results are doubtful; see the notes after them."], "with_the_guest_in_its_lowest_form_on_or_just_under_either_face": {"form": "added, 1.5 Å beyond the outermost plane of a face that ends in Ta", "r²SCAN": {"guest_to_neighbours_A": {"Ta": [2.56, 2.56, 2.67]}, "largest_move_of_the_host_A": 0.04, "guest_Bader_charge_e": -0.53, "guest_Hirshfeld_moment_muB": 0.06, "change_in_work_function_eV": -0.14, "segregation_energy_eV": -7.57}, "PBEsol": {"guest_Hirshfeld_moment_muB": 0.04}, "RPBE": {"guest_Hirshfeld_moment_muB": 0.03}, "change_in_work_of_separation_eV_per_guest": {"r²SCAN": -2.35, "PBEsol": -2.33, "RPBE": -2.75}, "at_this_coverage": {"r²SCAN": {"J_m2": -0.55, "percent_of_the_clean_work": -10.4}}, "agreement": "The methods agree on the sign. In r²SCAN, PBEsol and RPBE it lowers the work of separation of the boundary. They span 0.42 eV, or 15% of the largest."}, "with_the_guest_left_where_that_cut_finds_it": "the same form", "notes_on_the_results": {"doubts": ["In r²SCAN, PBEsol and RPBE, on the faces, the cell without the guest is magnetic, and the guest can change its moments."]}}, "structure": {"about": "The lowest form at the boundary, relaxed in r²SCAN, in Å, from the guest outwards. The boundary is normal to z.", "cell": [[5.873, 5.847, 0.0], [-5.873, 5.847, 0.0], [0.0, 0.0, 28.58]], "atoms": "Cu 0.00 0.00 0.00; N -0.03 -0.96 1.68; Ta -0.03 1.28 1.98; Ta 1.50 -1.88 0.37; Ta -1.56 -1.86 0.36; Ta 1.47 1.65 -1.06; Ta -0.03 -0.74 -2.34; Ta -1.52 1.64 -1.06; N -0.03 2.66 0.26; N 1.45 -2.17 -1.69; N -1.51 -2.17 -1.70; N -0.03 1.49 -2.77; N -0.03 -3.40 0.25; N 2.90 -0.96 1.67; N -2.97 -0.96 1.66; Ta 2.90 1.15 1.87; Ta -2.97 1.15 1.87; Ta 1.44 -1.08 3.22; Ta -1.51 -1.08 3.22; Ta 2.89 -0.71 -2.31; N 2.86 2.47 0.24; Ta -2.95 -0.71 -2.31; N -2.91 2.47 0.24; N -0.03 0.36 4.08; N 1.45 2.57 2.91; N -1.51 2.57 2.91; N 2.91 1.47 -2.76; N -2.97 1.47 -2.76; N 1.44 -0.75 -4.02; N 1.44 3.72 -1.73; N -1.50 -0.75 -4.02; N -1.50 3.72 -1.73; Ta 1.42 4.32 0.24; N 1.44 -3.28 2.83; Ta -1.48 4.32 0.24; N -1.51 -3.28 2.84; Ta 1.43 -4.35 -1.04; Ta -1.49 -4.34 -1.03; Ta 1.44 2.91 -3.63; Ta 1.44 -2.95 -3.61; Ta -1.50 2.91 -3.63; Ta -1.50 -2.95 -3.61; Ta -0.03 0.70 -4.85; N 2.91 0.35 4.06; N -2.97 0.35 4.06; Ta -0.03 -4.71 1.87; Ta -0.03 2.53 4.48; N -0.03 -4.40 -2.75; N -0.03 4.92 1.68; Ta 4.37 -1.10 3.21; Ta -0.03 -3.32 4.43; Ta -4.43 -1.10 3.21; Ta -0.03 5.13 -2.33; Ta 2.91 0.70 -4.85; Ta -2.97 0.70 -4.85; N 1.43 -1.87 5.30; N -1.50 -1.87 5.30; Ta 2.91 2.52 4.45; Ta 1.44 0.31 5.72; Ta -2.97 2.52 4.45; Ta -1.50 0.31 5.72; N 4.37 -0.75 -4.02; N -0.03 2.89 -5.28; N -4.43 -0.74 -4.02; N -0.03 -2.96 -5.27; Ta 1.44 -1.51 -6.11; Ta -1.50 -1.51 -6.11; N 2.91 2.89 -5.28; N -2.97 2.89 -5.28; N 1.44 0.67 -6.52; N -1.50 0.67 -6.52; N 1.44 3.98 5.31; N -0.03 1.76 6.56; N -1.51 3.98 5.31; N -0.03 -5.50 4.06; Ta -0.03 -5.15 -4.85; Ta 4.38 0.31 5.71; Ta -0.03 -1.91 6.96; Ta -4.44 0.31 5.71; N 2.91 1.76 6.55; N -2.97 1.76 6.55; Ta 1.44 4.34 -6.11; Ta -1.50 4.34 -6.11; Ta -0.03 2.13 -7.36; N -0.03 -4.09 6.55; Ta 2.90 -1.91 6.97; Ta -2.97 -1.91 6.97; N 4.37 0.68 -6.52; N -4.43 0.68 -6.52; N -0.03 -1.54 -7.77; N 1.44 -0.46 7.81; N -1.50 -0.46 7.81; Ta -0.03 3.94 6.97; Ta 2.91 2.13 -7.36; Ta -2.97 2.13 -7.36; Ta -0.03 -3.72 -7.36; N 2.91 -1.54 -7.77; N -2.97 -1.54 -7.77; Ta 1.44 1.72 8.22; Ta -1.50 1.72 8.22; Ta 1.44 -0.09 -8.61; Ta -1.50 -0.09 -8.61; N -0.03 4.31 -7.77; N 4.37 -0.46 7.81; N -4.44 -0.46 7.81; Ta 1.44 -4.13 8.22; Ta -1.50 -4.13 8.22; N 1.44 2.10 -9.02; N -1.50 2.10 -9.02; N -0.03 -2.68 9.05; Ta -0.03 -0.49 9.48; N -0.03 3.17 9.06; Ta 4.37 -0.09 -8.61; Ta -4.43 -0.09 -8.61; N 1.44 -3.75 -9.02; N 2.90 -2.68 9.06; N -1.50 -3.75 -9.02; N -2.97 -2.68 9.06; Ta 2.91 -0.49 9.48; Ta -2.97 -0.49 9.48; Ta -0.03 -2.29 -9.88; N -0.03 -0.13 -10.26; N 1.44 0.95 10.31; N -1.50 0.95 10.31; Ta -0.03 3.55 -9.88; Ta 2.91 -2.29 -9.88; Ta -2.97 -2.29 -9.88; N 2.91 -0.13 -10.26; N -2.97 -0.13 -10.26; Ta -0.03 5.36 9.48; Ta 1.44 -2.71 10.71; Ta -1.50 -2.71 10.71; N 4.37 0.95 10.31; Ta 1.44 3.14 10.71; N -4.44 0.95 10.31; Ta -1.50 3.14 10.71; Ta 1.44 1.32 -11.11; Ta -1.50 1.32 -11.11; N -0.03 -1.27 11.59; N -0.03 5.72 -10.26; N 1.44 -2.33 -11.44; N -1.50 -2.33 -11.44; Ta 4.37 1.32 -11.11; N 2.91 -1.27 11.59; N -2.97 -1.27 11.59; Ta -4.43 1.32 -11.11; Ta -0.03 0.90 12.01; N 1.44 3.52 -11.44; N -1.50 3.52 -11.44; Ta 2.91 0.90 12.01; Ta -2.97 0.90 12.01; N -0.03 4.58 11.59; Ta -0.03 -0.96 -12.46; N -0.03 1.14 -12.64; Ta 2.91 -0.96 -12.46; Ta -2.97 -0.96 -12.46; N 1.44 2.33 12.58; N -1.50 2.33 12.58; Ta -0.03 -4.95 12.01; N 2.91 1.14 -12.64; N -2.97 1.14 -12.64; N 1.44 -3.51 12.58; N -1.50 -3.51 12.58; Ta -0.03 4.89 -12.46; Ta 1.44 -1.37 13.32; Ta -1.50 -1.37 13.32; N -0.03 -4.71 -12.64; Ta 4.37 -1.37 13.32; Ta -4.44 -1.37 13.32; Ta 1.44 1.74 -14.04; Ta -1.50 1.74 -14.04; N -0.03 -2.35 -14.05; N -0.03 3.49 -14.05; N 2.91 -2.35 -14.05; N -2.97 -2.35 -14.05; Ta 1.44 -4.10 -14.04; Ta -1.50 -4.10 -14.04"}, "run_times": ["relaxations with the learned potential PET-MAD, which propose the guest's sites, 4 runs (128 to 176 atoms): 219 to 515 s each on 16 vCPUs (AMD EPYC, Intel Xeon).", "r²SCAN relaxation, 4 runs (128 to 176 atoms): 194 to 558 s each on 8 vCPUs (AMD EPYC, Intel Xeon).", "r²SCAN single point, with a search for lower electronic states, in the DFT code, 2 runs (128 to 129 atoms): 39 to 44 s each on one H200.", "PBEsol stresses of the perfect crystal, for its lattice, in the DFT code (2 atoms): 7 s on 16 vCPUs (AMD EPYC).", "PBEsol single point, with a search for lower electronic states, in the DFT code, 5 runs (129 to 177 atoms): 32 to 147 s each on one H100.", "PBEsol single point, with a search for lower electronic states, in the DFT code (128 atoms): 30 s on one H200.", "RPBE stresses of the perfect crystal, for its lattice, in the DFT code (2 atoms): 10 s on 16 vCPUs (AMD EPYC).", "RPBE single point, with a search for lower electronic states, in the DFT code, 5 runs (129 to 177 atoms): 26 to 89 s each on one H100.", "RPBE single point, with a search for lower electronic states, in the DFT code (128 atoms): 25 s on one H200.", "r²SCAN relaxation, in which at least one calculation stopped for want of memory, 7 runs: 660 to 2,822 s each on 8 vCPUs (AMD EPYC, Intel Xeon).", "r²SCAN relaxation, 4 runs (177 atoms): 546 to 1,624 s each on 16 vCPUs (AMD EPYC, Intel Xeon).", "r²SCAN relaxation, 10 runs (176 to 433 atoms): 17 to 95 s each on one H100.", "r²SCAN single point, with a search for lower electronic states, in the DFT code, 2 runs (128 to 176 atoms): 491 to 1,567 s each on 16 vCPUs (AMD EPYC).", "r²SCAN single point, with a search for lower electronic states, in the DFT code, 9 runs (129 to 433 atoms): 50 to 225 s each on one H100."]}